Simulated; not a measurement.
{"formula": "CaRuF6", "space_group": "R-3", "property": "magnetic ground state among collinear orders", "method": {"name": "r²SCAN", "program": "dft", "known_error": "On insulators without a U in our tests, it told rightly whether a magnet has a net moment or is an antiferromagnet in 124 of 135, missed measured ordered moments by 0.4 μB on average, and gave an order to 9 of 22 that really have none. Its competing phases and elements may have used any of our builds. Put on one zero, their energies agreed within 0.13 meV per atom in nine of ten, but about one magnetic run in fifty ended in another state."}, "notes": ["The moments are spins alone, and a site's is that within a sphere whose radius is about 0.4 of its atom's shortest bond. That holds only a third to three quarters of a 4d or 5d ion's spin."], "caution": "Some of these results are doubtful; see the notes after them.", "values": {"magnetic_order": "ferromagnetic", "kind_of_order_is_decided_in_this_method": false, "net_moment_μB_per_formula_unit": 2.0, "magnetisation_T": 0.19, "site_moments_μB": {"Ru": 1.19, "F": [0.07, 0.04]}, "list_of_orders_from_another_structure_or_filling": [{"order": "spins opposed in 2/3 of the Ru–Ru pairs at 5.31 Å and half at 5.79 Å", "energy_meV_per_magnetic_atom": -145}, {"order": "spins opposed in 2/3 of the Ru–Ru pairs at 5.31 Å and 2/3 at 5.79 Å", "energy_meV_per_magnetic_atom": -145}, {"order": "spins opposed in 2/3 of the Ru–Ru pairs at 5.31 Å and 1/3 at 5.79 Å", "energy_meV_per_magnetic_atom": -145}, {"order": "parallel spins", "energy_meV_per_magnetic_atom": 0}]}, "structure": {"cell": {"a": 5.289, "c": 14.831}, "sites": [["Ca", "3a", 0, 0, 0], ["Ru", "3b", 0, 0, 0.5], ["F", "18f", -0.0479, 0.3186, 0.9101]], "relaxed_in": "r²SCAN", "starting_structure": "a calculated one from the Open Quantum Materials Database"}, "ground_state": {"method": "r²SCAN", "program": "dft", "energy_above_hull_meV_per_atom": 0}, "notes_on_the_results": {"notes": ["By their coarse meshes of k-points, the list's energies can be several meV off.", "The magnetic order is undecided, since the lowest states are too close to rank with confidence. One of them has opposed spins and no net moment, and the values are for another.", "No state is clearly lower than this one, of those found from eight collinear starts. The list's distances and energies, per Ru, are from rougher runs with fewer k-points, on the structure to which parallel spins first relaxed. With the two compared states relaxed and with the full k-points, the best other state lies 0.3 meV per Ru lower. That is so slight that parallel spins are shown by convention. The list leaves out further states, from +8.5 up. In the list, the state at 0 is a metal.", "Parallel spins gain 161 meV per Ru on leaving the crystal's symmetry, under which the electrons share a degenerate level's orbitals equally. That comes from filling some of those orbitals rather than others, together with the distortion, and mostly from the filling if the atoms hardly move.", "A distortion to a lower symmetry strains the crystal by up to 0.8% and shifts atoms by up to 0.03 Å, which is averaged out in the structure that is given. Before that averaging, Ru has 6 F (4 at 1.91 and 2 at 1.94 Å).", "The list is from before parallel spins gained 161 meV per Ru, so its differences hold much of that gain, and aren't couplings of the spins.", "Without a U, the gap in r²SCAN of a compound with moments on an open d shell can be several times too narrow.", "The ground state leaves out spin–orbit coupling, which is strong on Ru, and can change or remove the moments, and with them the order and any gap."]}}